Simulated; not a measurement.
{"formula": "AgGaTeSe", "space_group": "Cc", "property": "Seebeck coefficient against doping and temperature", "of": {"carriers": "holes"}, "method": {"name": "Boltzmann equation at a constant relaxation time, on r²SCAN's bands with spin–orbit coupling and without rVV10", "program": "The DFT code and BoltzTraP2 26.3.1", "known_error": "In our tests on 18 doped crystals with gaps under 1 eV in r²SCAN, it missed 76 measured coefficients by 24 μV/K in the median, and nine in ten by under 100."}, "notes": ["BoltzTraP2 interpolated the bands from 310 k-points that symmetry leaves distinct, and misses further points near the edges by about 2 meV.", "Each mass is that of one parabolic band with as many holes and the same conductivity or Seebeck coefficient. Those are of the holes alone, and count the undoped crystal's own among them.", "The values without an axis are for grains of all orientations side by side. In so low a symmetry the axes are the conductivity's principal ones, which are found anew at each doping and temperature.", "While one sign of carrier conducts, the coefficient depends on how the relaxation time changes with energy, and not on its length. The second set of values has scattering in proportion to the density of states, which in doped crystals missed measurements by more, nearly always falling short, and sometimes had the wrong sign.", "Doping only moves the Fermi level in the static crystal's bands, which is crude at 10²¹ per cm³. Phonon drag and polarons are left out, and whether the crystal can be so doped or so heated isn't calculated.", "The remaining notes are on the crystal's structure and ground state.", "r²SCAN+rVV10 puts Cu's and Ag's filled d levels too high, so such a compound's gap is typically 0.6 to 1.1 eV too narrow, and can close."], "caution": "Some of these results are doubtful; see the notes after them.", "values": {"net_doping_per_cm3": [1e+18, 1e+19, 1e+20, 1e+21], "seebeck_coefficient_microvolt_per_K": {"300 K": [378, 201, 98, 49], "600 K": [534, 343, 188, 87], "900 K": [408, 435, 257, 118]}, "seebeck_coefficient_with_scattering_by_density_of_states_microvolt_per_K": {"300 K": [288, 110, 20, 3], "600 K": [404, 218, 67, 5], "900 K": [-325, 259, 124, 18]}, "seebeck_coefficient_by_axis_microvolt_per_K": {"best conducting": {"300 K": [356, 179, 80, 61], "600 K": [502, 311, 161, 104], "900 K": [411, 408, 236, 132]}, "second": {"300 K": [410, 230, 111, 44], "600 K": [560, 367, 199, 81], "900 K": [407, 460, 277, 113]}, "third": {"300 K": [408, 228, 113, 39], "600 K": [567, 375, 213, 73], "900 K": [404, 445, 263, 104]}}, "conductivity_over_relaxation_time_1e18_per_ohm_m_s": {"300 K": [0.071, 0.65, 4.6, 30], "600 K": [0.049, 0.48, 4.1, 28], "900 K": [0.047, 0.37, 3.4, 24]}, "conductivity_over_relaxation_time_by_axis_1e18_per_ohm_m_s": {"best conducting": {"300 K": [0.13, 1.1, 5.9, 34], "600 K": [0.069, 0.66, 4.9, 32], "900 K": [0.055, 0.44, 3.8, 28]}, "second": {"300 K": [0.046, 0.45, 4.1, 29], "600 K": [0.04, 0.4, 3.7, 26], "900 K": [0.043, 0.33, 3.2, 23]}, "third": {"300 K": [0.043, 0.42, 3.7, 28], "600 K": [0.038, 0.38, 3.6, 25], "900 K": [0.042, 0.33, 3.1, 22]}}, "undoped_seebeck_coefficient_microvolt_per_K": {"600 K": -417, "900 K": -298}, "undoped_seebeck_coefficient_with_scattering_by_density_of_states_microvolt_per_K": {"600 K": -607, "900 K": -402}, "undoped_seebeck_coefficient_by_axis_microvolt_per_K": {"best conducting": {"600 K": -370, "900 K": -290}, "second": {"600 K": -443, "900 K": -296}, "third": {"600 K": -448, "900 K": -308}}, "undoped_conductivity_over_relaxation_time_1e18_per_ohm_m_s": {"600 K": 0.0024, "900 K": 0.05}, "undoped_conductivity_over_relaxation_time_by_axis_1e18_per_ohm_m_s": {"best conducting": {"600 K": 0.0028, "900 K": 0.055}, "second": {"600 K": 0.0023, "900 K": 0.048}, "third": {"600 K": 0.0023, "900 K": 0.047}}, "undoped_carriers_of_each_sign_per_cm3": {"600 K": 8300000000000000.0, "900 K": 2e+17}, "fermi_level_below_the_valence_band_top_eV": {"300 K": [-0.05, 0.02, 0.13, 0.33], "600 K": [-0.17, -0.05, 0.09, 0.31], "900 K": [-0.34, -0.16, 0.03, 0.27]}, "conductivity_mass_in_electron_masses": {"300 K": [0.4, 0.44, 0.61, 0.92], "600 K": [0.57, 0.59, 0.69, 1.0], "900 K": [0.76, 0.77, 0.84, 1.2]}, "seebeck_mass_in_electron_masses": {"300 K": [0.41, 0.45, 0.76, 1.6], "600 K": [0.69, 0.72, 0.93, 1.5], "900 K": [0.99, 1.0, 1.1, 1.5]}, "highest_power_factor_over_relaxation_time_1e10_W_per_m_K2_s": {"300 K": 7.3, "600 K": 22, "900 K": 35}, "doping_at_that_power_factor_per_cm3": {"300 K": 9e+20, "600 K": 7e+20, "900 K": 7e+20}, "seebeck_coefficient_at_that_power_factor_microvolt_per_K": {"300 K": 52, "600 K": 102, "900 K": 139}, "with_a_coefficient_of_at_least_100_microvolt_per_K": {"highest_power_factor_over_relaxation_time_1e10_W_per_m_K2_s": {"300 K": 4.3}, "doping_at_that_power_factor_per_cm3": {"300 K": 9e+19}, "seebeck_coefficient_at_that_power_factor_microvolt_per_K": {"300 K": 100}}, "gap_of_these_bands_eV": 0.71}, "structure": {"cell": {"a": 8.706, "b": 8.704, "c": 7.113, "beta": 126.12}, "sites": [["Ag", "4a", 0, 0.135, 0], ["Ga", "4a", 0.0229, 0.3848, 0.4991], ["Te", "4a", 0.152, 0.1351, 0.7505], ["Se", "4a", 0.1268, 0.3899, 0.2485]], "relaxed_in": "r²SCAN+rVV10", "starting_structure": "a calculated one from the Open Quantum Materials Database"}, "ground_state": {"method": "r²SCAN+rVV10", "program": "dft", "energy_above_hull_meV_per_atom": 12, "magnetic_order": "none"}, "notes_on_the_results": {"notes": ["The undoped crystal's own electrons and holes change the coefficient by 10 μV/K or more up to 10¹⁸ per cm³ at 900 K, and the second set's often at heavier doping and lower temperature too. Those values hang on the gap, and on giving electrons and holes the same relaxation time. r²SCAN usually makes a gap too narrow. HSE06 gives these bands a gap of 1.20 eV.", "The bands have a gap of 0.71 eV, against a gap of 0.81 eV without spin–orbit coupling.", "Within 0.3 eV of their top, the valence bands have maxima at Γ (one valley) and at Γ (one valley, 0.21 eV lower).", "The undoped values hang on the gap, and the coefficient above all on the assumption that electrons and holes have the same relaxation time. At 600 K they hold only for a perfect crystal, since a real one's defects can outnumber so few carriers. At 300 K the gap is too wide for the sums to give them.", "The highest power factor is sought among the dopings of 10¹⁷ to 10²¹ per cm³ that give the coefficient the carriers' own sign, and leave the Fermi level within 0.5 eV of the gap. At 300 K its coefficient is under 100 μV/K in size, so the carriers' own conduction of heat would leave a poor thermoelectric."]}, "run_times": {"this_property": ["r²SCAN single point, 2 runs (8 atoms): 15 s (48 k-points) and 31 s (180 k-points) on 4 vCPUs (AMD EPYC).", "r²SCAN single point with band energies (8 atoms, 5×5×5 k-mesh, bands at 171 k-points): 18 s on 16 vCPUs (AMD EPYC).", "r²SCAN single point with band energies (8 atoms, 5×5×5 k-mesh, bands at 5 k-points): 20 s on 4 vCPUs (AMD EPYC).", "r²SCAN+SOC single point with band energies, 4 runs (8 atoms, 80 k-points): from 23 s (bands at 29 k-points) to 70 s (bands at 129 k-points) on 16 vCPUs (AMD EPYC), summing to 3.1 min.", "BoltzTraP2, band interpolation and Boltzmann transport (8 atoms, 12 bands, 310 irreducible k-points): 22 s on 4 vCPUs (AMD EPYC).", "BoltzTraP2, band interpolation and search for valleys (8 atoms, 12 bands, 310 irreducible k-points): 17 s on 4 vCPUs (AMD EPYC).", "Together these used 62 vCPU-minutes."]}}